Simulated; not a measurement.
{"formula": "BaSi2O5", "space_group": "C2/c", "property": "point defect", "of": {"defect": "P on Si's site", "site": ["Si", "8f", 0.0664, 0.1069, 0.7711]}, "method": {"name": "HSE06 supercell at one k-point, with the atoms held where r²SCAN left them after a search in PBEsol, and corrected for its size", "program": "VASP 6.6.1, with our DFT code for the band gap and the permittivities, and pydefect 0.10.1 for the correction", "known_error": "Twenty donors' levels were 0.13 eV from measured ones on average, but the eight deeper than 0.1 eV were 0.3 off and the worst 1.2."}, "notes": ["Only the nearest neighbours are listed, so longer bonds may be left out.", "The remaining notes are on the crystal's structure and ground state.", "The gap in r²SCAN is typically 20 to 30% too narrow, by our tests."], "caution": "Some of these results are doubtful; see the notes after them.", "structure": {"cell": {"a": 23.231, "b": 4.657, "c": 13.655, "beta": 97.53}, "sites": [["Ba", "4a", 0, 0, 0], ["Ba", "8f", 0.1638, 0.4523, 0.4362], ["Si", "8f", 0.0664, 0.1069, 0.7711], ["Si", "8f", 0.1022, 0.4116, 0.1504], ["Si", "8f", 0.237, 0.3758, 0.1795], ["O", "4e", 0, 0.77, 0.25], ["O", "8f", 0.0705, 0.4665, 0.5498], ["O", "8f", 0.0693, 0.1217, 0.1807], ["O", "8f", 0.0864, 0.0064, 0.3789], ["O", "8f", 0.1077, 0.3792, 0.7476], ["O", "8f", 0.1687, 0.322, 0.1355], ["O", "8f", 0.2297, 0.0072, 0.9061], ["O", "8f", 0.2369, 0.4354, 0.7806]], "relaxed_in": "r²SCAN", "starting_structure": "a measured one from the Crystallography Open Database"}, "values": {"host_band_gap_eV": 6.57, "stable_charges": [1, -1], "transition_levels": [{"charges": "+1/-1", "above_valence_band_eV": 5.08, "below_conduction_band_eV": 1.49}]}, "ground_state": {"method": "r²SCAN", "program": "our DFT code", "energy_above_hull_meV_per_atom": 0, "magnetic_order": "none"}, "notes_on_the_results": {"notes": ["Charges from +1 to −1 were calculated, in a supercell of 96 atoms whose images lie 9.3 Å apart. There, at one mean-value k-point, away from Γ, VASP relaxed 14 defect structures with PBEsol, and then, with r²SCAN, the best at each charge that the defect held. A relaxation stops, often at its first step in the second functional, once it is predicted to gain under 4 meV more in the first or 8 meV in the second, and that gain is counted. One that runs out of steps may have up to 50 meV left. The size correction (after Kumagai and Oba) uses a static permittivity of 6.7 to 9.2 by axis. Of three sites it is on the one that is lowest at a charge of +1, by 0.01 and 0.04 eV in PBEsol. Its other charges were started only there, and on another site its levels may differ.", "VASP then ran HSE06 on three of the defect's structures and on the perfect cell, with the atoms held. Those are the states that were stable in r²SCAN or might become so, and the hybrid hasn't tested any other charge. The valence-band top is the perfect cell's highest level, moved by r²SCAN's step from its k-point to the true top, and the gap of 6.6 eV is HSE06's by our DFT code.", "As the Fermi level rises through the gap, the defect's charge goes from +1 to −1. (+1/−1) lies 5.08 eV above the valence-band top and 1.49 eV below the conduction-band bottom. It takes more than one electron at once (negative U), and there the charge 0 lies 0.89 eV higher.", "Counting from the valence-band top, the study from r²SCAN's energies, in the same gap, has (+1/0) at 4.80 eV; (0/−1) unsettled at 5.22 eV. That study's energy at a charge of 0 isn't plain r²SCAN's, whose self-interaction tends to spread a carrier. The trapped electron's energy is taken from its orbital, as calculated in the same structure without that carrier. Not all of that study's levels are settled.", "At a charge of +1, it has 4 O at 1.48 to 1.56 Å, where Si had 4 O at 1.58 to 1.65 Å. At a charge of −1, it has 3 O at 1.56 to 1.66 Å, where Si had 4 O at 1.58 to 1.65 Å (of which 1 O is now 2.48 Å away), and lies 0.4 Å off the site, and one O atom has moved 1.0 Å off its site.", "With self-interaction taken out, the study in r²SCAN traps an electron 1.77 eV from the conduction-band bottom, at a charge of 0. Methods can differ by half an eV or more on such a carrier, even on one structure.", "HSE06 often makes so wide a gap too narrow, by a few tenths of an eV or, in the widest, by over 2 eV, so levels may lie further from one edge or both than is given, and one just inside the true gap may be missed.", "Another form of this crystal is 5 meV per atom lower, so this one may be unstable to a distortion that this supercell can't hold."]}, "run_times": {"this_property": ["Our DFT code, r²SCAN single point (48 atoms, 15 k-points): 13 s on 16 vCPUs (AMD EPYC).", "Our DFT code, HSE06 single point (48 atoms, 10 k-points): 2.6 min on 32 vCPUs (AMD EPYC).", "Our DFT code, r²SCAN single point with band energies (48 atoms, 48 k-points, bands at 4 k-points): 21 s on 16 vCPUs (AMD EPYC).", "Our DFT code, r²SCAN DFPT Γ-point phonons, permittivity and Born charges with their ground state (48 atoms, 15 k-points, further k-points of its own for the field's response): 2.3 min on 16 vCPUs (AMD EPYC).", "pydefect, finite-size charge corrections, 20 runs: 2 to 4 s each on 4 vCPUs, summing to 51 s.", "Its runs, timed or not, include those on the perfect crystal, and the semilocal search for the defect's structures."]}}